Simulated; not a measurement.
{"formula": "Pb2NiNpO8", "space_group": "Cmmm", "property": "band gap", "method": {"name": "HSE06, without phonons or spin–orbit coupling", "program": "dft", "known_error": "We have no test on such magnets, and in our tests on four magnetic dioxides of actinides HSE06 missed the measured gap by 0.3 eV on average."}, "notes": ["Whether the gap is direct is judged in the zone of the magnetic cell, which is twice as large as the crystal's primitive cell and folds its bands.", "Spin–orbit coupling, which is left out, may narrow this gap.", "In our tests on 186 insulators with lead, it took 0.3 eV off the gap in the median, and up to 1.4.", "The remaining notes are on the crystal's structure and ground state.", "A partly filled 5f shell has several states in r²SCAN, and a calculation can end in one that is up to 0.1 eV per atom above the lowest, with another gap and another ranking of the magnetic orders.", "The ground state's moments on neptunium are the spins alone, without the orbital moments that spin–orbit coupling brings. The real moments on neptunium, and their order, may be quite different, or they may vanish.", "r²SCAN puts the filled 5f levels of neptunium too high and the empty ones too low, so the real gap may be much wider than r²SCAN's, as it was by 1.5 to 2 eV in our tests of three dioxides.", "r²SCAN+U can choose the wrong magnetic order, or give one to a crystal that really has none."], "values": {"band_gap_eV": 2.48, "gap_type": "indirect", "least_direct_gap_eV": 2.63, "band_gap_with_spin_orbit_eV": null, "sizes_of_the_largest_moments_within_atomic_spheres_μB": {"Ni": 1.72, "Np": 1.03}}, "structure": {"cell": {"a": 7.049, "b": 7.078, "c": 6.459}, "sites": [["Pb", "4k", 0, 0, 0.2408], ["Ni", "2b", 0.5, 0, 0], ["Np", "2c", 0.5, 0, 0.5], ["O", "4g", 0.2054, 0, 0], ["O", "4h", 0.1935, 0, 0.5], ["O", "8n", 0, 0.3158, 0.261]], "relaxed_in": "r²SCAN+U (U = 2.4 eV on Ni)", "starting_structure": "a calculated one from the Alexandria database"}, "ground_state": {"method": "r²SCAN+U", "program": "dft", "energy_above_hull_meV_per_atom": 46, "band_gap_eV": 1.4, "band_gap_with_spin_orbit_eV": 1.28, "magnetic_order": "antiferromagnetic"}, "notes_on_the_results": {"notes": ["HSE06 with spin–orbit coupling isn't set up here for magnets. The change that the coupling makes in r²SCAN+U would leave a gap of 2.36 eV, but what it does to this partly filled shell there needn't hold in HSE06."]}, "run_times": {"this_property": ["HSE06 single point with band energies, 2 runs (24 atoms, 30 k-points, bands at 9 k-points, spin-polarised): 8.3 to 9.5 min each on 16 vCPUs (Intel Xeon).", "PBEsol+U single point, 2 runs (24 atoms, 8 k-points, spin-polarised): 24 to 29 s each on 4 vCPUs (Intel Xeon).", "PBEsol+U search for the lowest filling of the orbitals (24 atoms, 8 k-points, spin-polarised, light settings): 1.9 min on 4 vCPUs (Intel Xeon).", "Together these used 4.9 vCPU-hours."]}}